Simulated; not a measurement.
{"formula": "CaSbS2F", "space_group": "P4/nmm", "property": "band gap", "method": {"name": "HSE06, without phonons or spin–orbit coupling, but for the values that name the coupling", "program": "dft"}, "notes": ["HSE06's band edges were sought on its k-mesh, at points where the ground state's bands lie at or near their edges, and where its own levels pointed to a narrower gap. So a place that symmetry doesn't fix is usually taken from those bands, and is only rough.", "The change that spin–orbit coupling makes to the gap is from HSE06 made self-consistent with it.", "The gap with the coupling is the one to compare with measurement.", "In our tests on 16 gaps under 4 eV, HSE06 with the coupling was 0.2 eV narrower than measured on average, and it can be 1 eV narrower in an ionic crystal.", "Coordinates of k are in the reciprocal axes of the conventional cell."], "caution": "Some of these results are doubtful; see the notes after them.", "structure": {"origin_choice": 2, "cell": {"a": 3.861, "c": 13.556}, "sites": [["Ca", "2c", 0.25, 0.25, 0.0981], ["Sb", "2c", 0.25, 0.25, 0.6381], ["S", "2c", 0.25, 0.25, 0.3815], ["S", "2c", 0.25, 0.25, 0.8147], ["F", "2a", 0.75, 0.25, 0]], "relaxed_in": "r²SCAN+rVV10", "starting_structure": "a calculated one, made by putting other elements into a structure from the Materials Project or the Crystallography Open Database and relaxing it with the learned potential PET-OMat"}, "values": {"band_gap_eV": 0.24, "gap_type": "direct", "valence_top_at": "near k = (0.49, 0, 0.2)", "conduction_bottom_at": "near k = (0.49, 0, 0.2)", "least_direct_gap_eV": 0.24, "band_gap_with_spin_orbit_eV": 0.14, "least_direct_gap_with_spin_orbit_eV": 0.14}, "ground_state": {"method": "r²SCAN+rVV10", "program": "dft", "energy_above_hull_meV_per_atom": 4, "band_gap_eV": 0.09, "band_gap_with_spin_orbit_eV": 0.0, "magnetic_order": "none"}, "notes_on_the_results": {"notes": ["In so narrow a gap the coupling may have inverted the bands, which this calculation doesn't check."], "on_the_method": {"known_error": "In our tests on 27 semiconductors to which it gave under 1 eV, HSE06 missed the measured gap by 0.2 eV on average."}}, "run_times": {"this_property": ["HSE06 single point with band energies, 9 runs (10 atoms): from 12 s (50 k-points, bands at 3 k-points) to 27 s (98 k-points, bands at 18 k-points) on 16 vCPUs (AMD EPYC), summing to 2.8 min.", "HSE06+SOC single point with band energies, 8 runs (10 atoms, 50 k-points): from 75 s (bands at 9 k-points) to 3.6 min (bands at 10 k-points) on 16 vCPUs, summing to 17 min.", "Together these used 5.3 vCPU-hours."]}}